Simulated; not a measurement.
{"formula": "GaAlSbAs", "space_group": "R3m", "property": "phonon spectrum", "method": {"name": "harmonic phonons by finite displacements in r²SCAN+rVV10", "program": "The DFT code for the forces and phonopy 4.13 for the dynamical matrices, with our own scripts for the force constants, their interpolation and the sums", "known_error": "In our tests on crystals that r²SCAN makes metals without moments, the entropy at 298 K was typically 2% from the measured one and at worst 13% too low (13 crystals), the highest optical frequency at Γ, without any longitudinal shift, typically 4% and at worst 14% (14), and the zone's boundary wasn't tested. Those tests had phonopy's usual interpolation, and not this one, which hasn't been tested against measurement. It's least sure for the softest sound waves, which it can make too stiff or too soft, and so for the displacements, above all in layers, chains or molecules."}, "notes": ["The force constants are from frozen waves at 4 distinct wavevectors, on a superlattice that is at least 8 Å across.", "The electrons are smeared by 0.15 eV, which weakens any anomaly that comes from the Fermi surface.", "On a superlattice under 10 Å across the displacements may be off by 5% or more, since it has few of the long waves on which they rest.", "The sums over the modes are given whether or not the crystal survives to each temperature, and leave out anharmonicity, thermal expansion and the electrons' part.", "The k-points can move a metal's low modes far: in our tests a denser mesh raised one by half in one metal, and made a large imaginary one real in another.", "An instability that the Fermi surface causes between the calculated wavevectors could be missed, as could a weak one to a uniform strain.", "The Debye temperature is that of a Debye spectrum with the same mean frequency, and can lie far from the usual one, which rests on the sound waves.", "Wavevectors q are in the reciprocal axes of the conventional cell.", "The values leave out spin–orbit coupling."], "caution": "Some of these results are doubtful; see the notes after them.", "structure": {"cell": {"a": 4.178, "c": 20.489}, "sites": [["Ga", "3a", 0, 0, 0], ["Al", "3a", 0, 0, 0.4901], ["Sb", "3a", 0, 0, 0.8712], ["As", "3a", 0, 0, 0.3704]], "relaxed_in": "r²SCAN+rVV10", "starting_structure": "a calculated one from the Alexandria database"}, "values": {"has_imaginary_modes": false, "highest_frequency_cm-1": 373, "optical_frequencies_at_gamma_cm-1": [55, 55, 185, 220, 228, 228, 339, 339, 364], "frequencies_at_zone_boundary_cm-1": {"q = (0, 0, 3/2)": [45, 45, 49, 49, 109, 134, 226, 226, 240, 337, 337, 373], "q = (0, 1/2, 1)": [52, 54, 75, 75, 176, 187, 204, 214, 217, 334, 350, 364], "q = (1/2, 0, 1/2)": [62, 78, 86, 110, 156, 162, 200, 212, 224, 330, 338, 357]}, "dispersion_cm-1": {"(ζ, 0, 0)": {"ζ = 0": [0, 0, 0, 55, 55, 185, 220, 228, 228, 339, 339, 364], "ζ = 3/8*": [54, 67, 74, 109, 141, 174, 204, 215, 224, 333, 342, 357], "ζ = 3/4*": [56, 57, 65, 99, 120, 156, 217, 220, 230, 335, 342, 362], "ζ = 9/8*": [37, 51, 58, 68, 93, 155, 225, 226, 232, 337, 340, 368], "ζ = 3/2": [52, 54, 75, 75, 176, 187, 204, 214, 217, 334, 350, 364]}, "(ζ, ζ, 0)": {"ζ = 0": [0, 0, 0, 55, 55, 185, 220, 228, 228, 339, 339, 364], "ζ = 1/6*": [43, 67, 78, 104, 112, 175, 208, 220, 225, 335, 343, 357], "ζ = 1/4*": [56, 90, 96, 111, 144, 171, 200, 217, 218, 333, 345, 353], "ζ = 1/3*": [64, 78, 101, 123, 159, 171, 196, 212, 218, 333, 349, 351], "ζ = 1/2": [52, 54, 75, 75, 176, 187, 204, 214, 217, 334, 350, 364]}, "(0, 0, ζ)": {"ζ = 0": [0, 0, 0, 55, 55, 185, 220, 228, 228, 339, 339, 364], "ζ = 3/8*": [14, 14, 32, 55, 55, 180, 224, 227, 227, 339, 339, 366], "ζ = 3/4*": [28, 28, 54, 54, 64, 166, 227, 227, 231, 338, 338, 369], "ζ = 9/8*": [39, 39, 52, 52, 92, 148, 226, 226, 237, 337, 337, 372], "ζ = 3/2": [45, 45, 49, 49, 109, 134, 226, 226, 240, 337, 337, 373]}}, "density_of_states": {"bin_width_cm-1": 20, "percent_of_modes": [0, 1, 8, 13, 8, 5, 2, 4, 8, 2, 14, 10, 0, 0, 0, 0, 9, 13, 3]}, "mean_frequency_cm-1": 190, "mean_frequency_by_element_cm-1": {"Ga": 159, "Al": 307, "Sb": 127, "As": 168}, "debye_temperature_of_the_mean_frequency_K": 365, "widest_gap_cm-1": 90, "branch_groups": [{"branches": 6, "range_cm-1": [0, 187], "kinetic_energy_percent": {"Sb": 42, "As": 27, "Ga": 24}}, {"branches": 3, "range_cm-1": [196, 240], "kinetic_energy_percent": {"Ga": 52, "As": 40}}, {"branches": 3, "range_cm-1": [330, 373], "kinetic_energy_percent": {"Al": 85}}], "zero_point_energy_meV_per_atom": 35.4, "vibrational_free_energy_meV_per_atom": {"50 K": 35, "100 K": 30, "200 K": 11, "298 K": -18, "600 K": -150, "1000 K": -384}, "vibrational_entropy_J_per_K_mol_atoms": {"50 K": 4.4, "100 K": 11.8, "200 K": 24.2, "298 K": 33.0, "600 K": 49.6, "1000 K": 62.2}, "isochoric_heat_capacity_J_per_K_mol_atoms": {"50 K": 7.4, "100 K": 14.4, "200 K": 20.8, "298 K": 22.9, "600 K": 24.4, "1000 K": 24.7}, "isochoric_specific_heat_at_298_K_J_per_g_K": 0.312, "mean_on_site_force_constant_N_per_m": {"Ga": 122, "Al": 164, "Sb": 169, "As": 149}, "rms_displacement_along_one_axis_at_298_K_Å": {"Ga": 0.103, "Al": 0.108, "Sb": 0.103, "As": 0.095}, "rms_displacement_along_one_axis_at_0_K_Å": {"Ga": 0.045, "Al": 0.053, "Sb": 0.04, "As": 0.042}, "rms_displacement_by_axis_at_298_K_Å": {"Ga": {"c": 0.103, "perpendicular to c": 0.103}, "Al": {"c": 0.104, "perpendicular to c": 0.11}, "Sb": {"c": 0.099, "perpendicular to c": 0.104}, "As": {"c": 0.096, "perpendicular to c": 0.095}}}, "ground_state": {"method": "r²SCAN+rVV10", "program": "dft", "energy_above_hull_meV_per_atom": 104, "magnetic_order": "none"}, "notes_on_the_results": {"notes": ["For the interpolation, each force constant is shared among its pair's periodic images, with weights that fall as the seventh power of their distance, and the shares are then adjusted to meet Born and Huang's conditions of rotational invariance and zero stress. That leaves the modes at the superlattice's own wavevectors as they were calculated.", "The zone's boundary is listed only where a wave doubles the cell. The softest mode there has 47% of its kinetic energy on Sb, 22% on As, 20% on Ga and 11% on Al, and moves the atoms mostly perpendicular to c.", "It's calculated as a metal, without LO–TO splitting, so if the real crystal has a gap, the top of each band of modes may be too low.", "The dispersion's lines are in the reciprocal axes of the conventional cell, and run from Γ up to the wave that doubles the primitive cell. A point with * is interpolated, which is least sure for the lowest branches, and can make a real mode imaginary, or an imaginary one real. On a superlattice under 10 Å across, a low mode with * can be off by half or more, as one was in our test of HfVGe.", "The remaining notes are on the crystal's structure and ground state.", "The ground state's bands, in r²SCAN+rVV10, touch or overlap only slightly, and that functional can close a real gap."]}, "run_times": {"this_property": ["r²SCAN+rVV10 single point (4 atoms, 1,568 k-points): 26 s on 4 vCPUs (AMD EPYC).", "r²SCAN+rVV10 single point, 28 runs: from 12 s (4 atoms, 1,568 k-points) to 60 s (8 atoms, 784 k-points) on 16 vCPUs, summing to 16 min.", "phonopy, phonon spectrum and thermal properties from given force constants (4 atoms): 1 s on 4 vCPUs (Intel Xeon).", "phonopy, phonon spectrum and thermal properties from given force constants (4 atoms): 1 s on 1 vCPU (Intel Xeon).", "phonopy, phonon density of states from given force constants (4 atoms): 1 s on 1 vCPU (Intel Xeon).", "phonopy, phonon dispersion from given force constants (4 atoms): 1 s on 1 vCPU (Intel Xeon).", "Together these used 4.4 vCPU-hours."]}}